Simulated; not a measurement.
{"formula": "Zr2O(PO4)2", "space_group": "Cmce", "property": "Seebeck coefficient against doping and temperature", "of": {"carriers": "electrons"}, "method": {"name": "Boltzmann equation at a constant relaxation time, on HSE06's bands with spin–orbit coupling, as our own script fitted them to its levels and r²SCAN's", "program": "The DFT code and BoltzTraP2 26.3.1", "known_error": "In our only tests with gaps over 1 eV in r²SCAN, on three oxides and TiCoSb, whose gaps reach 2.2 eV, it fell short of all 14 measured coefficients, typically by a third. Our checks add no k-points between the lines that a note describes, so a value can occasionally be off by several times what they show, above all where many bands cross near an edge, as in a supercell."}, "notes": ["Each mass is that of one parabolic band with as many electrons and the same conductivity or Seebeck coefficient.", "While one sign of carrier conducts, the coefficient depends on how the relaxation time changes with energy, and not on its length. The second set of values has scattering in proportion to the density of states, which in doped crystals missed measurements by more, nearly always falling short, and sometimes had the wrong sign.", "The highest power factor is sought among the dopings of 10¹⁷ to 10²¹ per cm³ that give the coefficient the carriers' own sign, and leave the Fermi level within 0.5 eV of the gap.", "Doping only moves the Fermi level in the static crystal's bands, which is crude at 10²¹ per cm³. Phonon drag and polarons are left out, and whether the crystal can be so doped or so heated isn't calculated.", "The remaining notes are on the crystal's structure and ground state.", "The gap in r²SCAN is typically 20 to 30% too narrow, by our tests."], "caution": "Some of these results are doubtful; see the notes after them.", "values": {"net_doping_per_cm3": [1e+18, 1e+19, 1e+20, 1e+21], "seebeck_coefficient_microvolt_per_K": {"300 K": [-698, -499, -301, -108], "600 K": [-750, -551, -353, -153], "900 K": [-774, -576, -377, -176]}, "seebeck_coefficient_with_scattering_by_density_of_states_microvolt_per_K": {"300 K": [-683, -485, -287, -91], "600 K": [-730, -531, -332, -130], "900 K": [-755, -556, -358, -156]}, "seebeck_coefficient_by_axis_microvolt_per_K": {"a": {"300 K": [-698, -500, -302, -110], "600 K": [-754, -555, -357, -158], "900 K": [-777, -579, -380, -179]}, "b": {"300 K": [-697, -499, -300, -105], "600 K": [-746, -547, -349, -148], "900 K": [-769, -571, -372, -170]}, "c": {"300 K": [null, null, null, null], "600 K": [null, null, null, null], "900 K": [null, null, null, null]}}, "conductivity_over_relaxation_time_1e18_per_ohm_m_s": {"300 K": [0.015, 0.15, 1.5, 14], "600 K": [0.012, 0.12, 1.2, 11], "900 K": [0.0097, 0.097, 0.96, 8.7]}, "conductivity_over_relaxation_time_by_axis_1e18_per_ohm_m_s": {"a": {"300 K": [0.02, 0.2, 2.0, 19], "600 K": [0.017, 0.17, 1.7, 16], "900 K": [0.014, 0.14, 1.4, 12]}, "b": {"300 K": [0.024, 0.24, 2.4, 22], "600 K": [0.02, 0.2, 1.9, 18], "900 K": [0.015, 0.15, 1.5, 13]}, "c": {"300 K": [null, null, null, null], "600 K": [null, null, null, null], "900 K": [null, null, null, null]}}, "fermi_level_above_the_conduction_band_bottom_eV": {"300 K": [-0.15, -0.09, -0.03, 0.06], "600 K": [-0.35, -0.23, -0.11, 0.03], "900 K": [-0.57, -0.39, -0.21, -0.01]}, "conductivity_mass_in_electron_masses": {"300 K": [1.9, 1.9, 1.9, 2.1], "600 K": [2.3, 2.3, 2.3, 2.5], "900 K": [2.9, 2.9, 2.9, 3.2]}, "seebeck_mass_in_electron_masses": {"300 K": [4.9, 4.9, 4.8, 3.9], "600 K": [3.6, 3.6, 3.6, 3.1], "900 K": [2.9, 2.9, 2.9, 2.6]}, "highest_power_factor_over_relaxation_time_1e10_W_per_m_K2_s": {"300 K": 19, "600 K": 27, "900 K": 27}, "doping_at_that_power_factor_per_cm3": {"300 K": 4e+20, "600 K": 7e+20, "900 K": 8e+20}, "seebeck_coefficient_at_that_power_factor_microvolt_per_K": {"300 K": -173, "600 K": -186, "900 K": -196}, "gap_of_these_bands_eV": 6.02}, "structure": {"cell": {"a": 6.666, "b": 8.704, "c": 11.925}, "sites": [["Zr", "8f", 0, 0.2057, 0.0627], ["P", "8f", 0, 0.1068, 0.3533], ["O", "4a", 0, 0, 0], ["O", "8f", 0, 0.0632, 0.6228], ["O", "8f", 0, 0.1383, 0.229], ["O", "16g", 0.1754, 0.1904, 0.415]], "relaxed_in": "r²SCAN", "starting_structure": "a measured one from the Crystallography Open Database"}, "ground_state": {"method": "r²SCAN", "program": "dft", "energy_above_hull_meV_per_atom": 0, "magnetic_order": "none"}, "notes_on_the_results": {"notes": ["The bands are r²SCAN's, corrected by a fit to HSE06's own levels at 37 k-points. Near the edges the fit misses a point that is left out of it by about 4 meV, on average.", "The bands have a gap of 6.02 eV, against a gap of 4.87 eV in r²SCAN with spin–orbit coupling.", "Within 0.3 eV of their bottom, the conduction bands have minima at the zone-boundary point k = (0.5, 0.5, 0.5) (2 valleys, shared by 2 bands), at the zone-boundary point k = (0, 1, 0) (one valley, 0.21 eV higher) and at the zone-boundary point k = (0, 1, 0.5) (one valley, 0.28 eV higher). Here k is in the reciprocal axes of the conventional cell. Valleys with a barrier of under 15 meV between them count as one. Where two bands cross, the interpolation can make the crossing look like a valley.", "The sums count the calculated bands' states within 1.2 eV of the band edges, with BoltzTraP2's limit on the Fermi function's argument (fd._FD_XMAX) set to 60. For the second set, our script finds the mean squared velocity at each energy in bins of 0.005 meV, on up to eight randomly shifted k-meshes.", "BoltzTraP2 interpolated the bands from 301 k-points that symmetry leaves distinct, and misses further points near the edges by about 1 meV. The crystal's lattice planes lie up to 11.9 Å apart, so each k-point near a band edge was put on a line of 12 across the zone, at right angles to those planes. As a check, the sums were repeated with lines of half as many, and with a Fourier series that is smoother from one line to the next, each time with other random shifts. That changes the given tables of Seebeck coefficients and conductivities by 5% or less, with a coefficient's size taken as at least 86 μV/K and at most 500. Any that it changes by over 5%, or doesn't give, is null, as is an axis's coefficient wherever its conductivity is. So is any mass or power factor that rests on one, or itself changes by over 10%, or whose best doping isn't settled. The values along an axis are null wherever it conducts under 2% as well as the best, since the fit's errors of a few meV can exceed the bands' own dispersion along it.", "The values without an axis are for grains of all orientations side by side. It can conduct under 5% as well along c as it does at best, so the coefficient there is of little use."]}, "run_times": {"this_property": ["r²SCAN+SOC single point with band energies, 8 runs (26 atoms, 30 k-points): from 15 s (bands at 7 k-points) to 2.6 min (bands at 63 k-points) on 16 vCPUs, summing to 8.8 min.", "Gaussian-process model of a hybrid's correction to the bands, 3 runs: 1 to 2 s each on 4 vCPUs (AMD EPYC), summing to 5 s.", "HSE06+SOC single point with band energies, 4 runs (26 atoms, 16 k-points, light settings): from 97 s to 2.3 min (both of those: bands at 6 k-points) on 32 vCPUs (AMD EPYC), summing to 8.1 min.", "BoltzTraP2, band interpolation and Boltzmann transport, 3 runs (26 atoms, 19 bands): from 30 s (301 irreducible k-points) to 33 s (157 irreducible k-points) on 4 vCPUs (AMD EPYC), summing to 96 s.", "BoltzTraP2, band interpolation and search for valleys (26 atoms, 19 bands, 118 irreducible k-points): 3 s on 4 vCPUs (AMD EPYC).", "Together these used 6.8 vCPU-hours."]}}